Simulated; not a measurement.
{"formula": "Rb2Li14Pb3O14", "space_group": "Immm", "property": "electronic permittivity and Born charges", "method": {"name": "HSE06 perturbation theory, with the ions held, on the structure from r²SCAN", "program": "dft", "known_error": "In our tests of HSE06 on 19 crystals without moments, the electronic permittivity was typically 2% from the measured one, and at worst 35% too low."}, "notes": ["The indices and the reflectance, at normal incidence, hold well below the gap and above the vibrations, and the polarisability is by Clausius and Mossotti's relation. A single permittivity is a mean over directions, and the single index and the reflectance follow from the mean electronic permittivity. The principal indices are listed lowest first, and the birefringence is their spread.", "Tensors have x along a and y in the plane of a and b, and a Born tensor is that of the atom at its site's listed position, with a row for each direction of the field. An element's sites are numbered in the structure's order.", "The structure's stability wasn't tested in HSE06.", "The values leave out spin–orbit coupling.", "The remaining notes are on the crystal's structure and ground state.", "The gap in r²SCAN is typically 20 to 30% too narrow, by our tests."], "structure": {"cell": {"a": 7.27, "b": 7.958, "c": 12.837}, "sites": [["Rb", "4e", 0.2671, 0, 0], ["Li", "4g", 0, 0.3421, 0], ["Li", "8l", 0, 0.3547, 0.2688], ["Li", "16o", 0.2273, 0.344, 0.1345], ["Pb", "2c", 0.5, 0.5, 0], ["Pb", "4i", 0, 0, 0.228], ["O", "4f", 0.2048, 0.5, 0], ["O", "8l", 0, 0.187, 0.3728], ["O", "8l", 0, 0.2184, 0.1289], ["O", "8m", 0.2915, 0, 0.2497]], "relaxed_in": "r²SCAN", "starting_structure": "a calculated one from the Materials Project"}, "values": {"electronic_permittivity": 3.32, "refractive_index": 1.82, "principal_refractive_indices": [1.786, 1.832, 1.849], "birefringence": 0.063, "reflectance_below_the_gap": 0.085, "electronic_polarisability_Å3_per_formula_unit": 38.7, "electronic_permittivity_tensor": [[3.36, 0, 0], [0, 3.19, 0], [0, 0, 3.42]], "born_charges_e": [{"site": "Rb", "mean": 1.26, "tensor": [[1.14, 0, 0], [0, 1.22, 0], [0, 0, 1.43]]}, {"site": "Li1", "mean": 1.16, "tensor": [[1.14, 0, 0], [0, 1.1, 0], [0, 0, 1.23]]}, {"site": "Li2", "mean": 1.06, "tensor": [[1.19, 0, 0], [0, 1.19, -0.07], [0, -0.14, 0.82]]}, {"site": "Li3", "mean": 0.96, "tensor": [[0.98, 0.26, 0.01], [0.33, 0.97, -0.04], [-0.12, -0.08, 0.93]]}, {"site": "Pb1", "mean": 3.65, "tensor": [[3.49, 0, 0], [0, 2.72, 0], [0, 0, 4.74]]}, {"site": "Pb2", "mean": 3.58, "tensor": [[3.41, 0, 0], [0, 3.26, 0], [0, 0, 4.07]]}, {"site": "O1", "mean": -2.0, "tensor": [[-2.4, 0, 0], [0, -1.67, 0], [0, 0, -1.92]]}, {"site": "O2", "mean": -2.01, "tensor": [[-1.54, 0, 0], [0, -1.93, 0.15], [0, 0.15, -2.55]]}, {"site": "O3", "mean": -1.98, "tensor": [[-1.69, 0, 0], [0, -2.14, 0.39], [0, 0.48, -2.12]]}, {"site": "O4", "mean": -1.91, "tensor": [[-2.43, 0, 0], [0, -1.7, 0], [0.17, 0, -1.6]]}]}, "ground_state": {"method": "r²SCAN", "program": "dft", "energy_above_hull_meV_per_atom": 0, "magnetic_order": "none"}, "run_times": {"this_property": ["HSE06 single point (33 atoms, 16 k-points): 22 s on 16 vCPUs (Intel Xeon).", "HSE06 DFPT permittivity and Born charges with their ground state (33 atoms, 16 k-points, further k-points of its own for the field's response): 2.1 min on 32 vCPUs (Intel Xeon).", "Together these used 74 vCPU-minutes."]}}